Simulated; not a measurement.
{"step": "CH2CCHC* → CH2C* + CHC*", "covered_by": "C*, 4 in the cell, or 3.9 a nm²", "face": "Ir(111)", "about": "Part of a network of reactions for the thermal atomic layer deposition of Ir on itself. The slab was cut from the crystal at rev-vdW-DF2's lattice (a = 3.859 Å), and is 11.1 Å thick, with its lowest 67% of atoms held. In rev-vdW-DF2's tests of this slab with Cl, CO and an adatom, a finer k-mesh than the energies' moved an energy of adsorption by up to 0.02 eV (1.0%), a wider cell (where the site was the same) by 0.05 eV (2.3%), and more held layers by 0.06 eV (2.9%), where the percentages are of those energies' mean size.", "method": "Plane-wave PAW DFT in our DFT code. rev-vdW-DF2 made the structures and vibrations, from starts that learned potentials proposed, and r²SCAN+rVV10, optB88-vdW and RPBE are single points on those structures. optB88-vdW is close kin to rev-vdW-DF2, so their agreement shows little. RPBE has no dispersion, so it binds large fragments too weakly, to the slab and to each other. A star marks what is adsorbed. Energies are electronic, with no zero-point energy unless they say so. PET-MAD ran with D3 dispersion. The slab is Ir96, with its lowest 64 atoms held, in a cell of 1.03 nm² by 27.5 Å, with a dipole correction. Its k-mesh is 2×2 shifted for structures and 3×3 shifted for energies, which are extrapolated from a Gaussian smearing of 0.2 eV. Each energy had a search for lower electronic states. rev-vdW-DF2's also tested for a magnet, and the other methods have spin only where it found one. In a bond or a structure the slab's atoms are marked (s) and the layer's (l), and z is from the slab's highest atom under the layer alone. Atoms count as bonded within 1.22 times the sum of their covalent radii plus 0.1 Å, and hollows of different stacking aren't told apart. Wavenumbers are with the slab held still, so by the reduced mass the stretch of a bond to one of its atoms is too low, by up to about half where that atom is much the lighter. The layer is held still too, so the stretch of a heavy atom's bond to one of its light atoms can be several times too low. The layer's copies are spectators, and whatever the equation names is added to them. Every structure has that same count, which stay whole on the slab but are arranged anew, and its energy is taken against the layer alone, as its own search arranged it, which needn't be the lowest way. What is added can squeeze the spectators into the rest of a small cell, which can cost more than on a wide face at this coverage. Only a metal atom that is added, bare or in a complex, may bond to spectators, and not if one of its ligands is their like. Any other bond to one counts as another species, and so as another step. Whether such a layer would form, or last at a process's temperature, isn't tested here. Each reactant and product is at its lowest found, in a cell of its own with the whole layer.", "the_layer_alone_in_rev-vdW-DF2": {"copies_by_their_bonds": {"C to 3 Ir": 4}}, "search": "The learned potential PET-MAD began 18 scans and 40 guesses with the bonds half made, tried tops in 64 further arrangements of the spectators, and refined the lowest. DFT tried 3 of its lowest paths, and a lower one may exist. Moves between sites, of the spectators too, are taken to be faster than the step.", "known_errors": ["Against 15 barriers of small molecules on Ru, Rh, Ir and NiAl, derived from measurements (three are those of functionals that match molecular beams, one of them RPBE), the mean absolute error was 0.41 eV (46% of the mean size) in rev-vdW-DF2, 0.50 (55%) in r²SCAN+rVV10, 0.35 (39%) in optB88-vdW and 0.16 (18%) in RPBE. On average rev-vdW-DF2 put the 7 from the gas 0.56 eV (77%) too low, the 5 splittings on the surface 0.29 eV (31%) too low and the 3 recombinations 0.28 eV (22%) too high. In rev-vdW-DF2, 29 differences between them of over 0.2 eV (0.87 on average) were 58% off, and 86% had the right sign. So rev-vdW-DF2 missed our pass mark (0.2 eV and 25%, with differences under 50% off and 85% right in sign). RPBE met it. Trends between faces are barely tested. No measured case had a halogen, a precursor or a large ligand, or was on Mo or a silicide.", "That check is of clean faces. Among spectators only two values were checked, water's binding among O on Ru and CO's barrier to burning among O on Rh (with 0.44 of a layer, against the measured 0.5), and the mean absolute error was 0.18 eV (20% of the mean size) in rev-vdW-DF2, 0.33 (37%) in r²SCAN+rVV10, 0.18 (21%) in optB88-vdW and 0.27 (30%) in RPBE. These are too few for a pass.", "A lower arrangement may exist. A fragment that is no step's reactant has seldom had such a start.", "Of 161 random states and tops on covered faces, a search twice as long from another seed found one lower by over 0.1 eV for 29 (18%), by 1.12 eV at most, and only a higher one for 25. It found one for 1 of the 2 that had none.", "In 14 random cases with no spin in the narrower cells, VASP's r²SCAN+rVV10 gave the saddles' heights over their two ends within 0.008 eV of this program's on average (1.0% of their mean size), and 0.04 eV at worst."], "outcome": "The top is a saddle that was converged on DFT's forces, with a negative curvature along its mode. DFT relaxations from its two sides gave the structures before and after it. Those could stop at 0.05 eV/Å, so either may be a shelf and no true minimum.", "top_above_the_reactants_eV": {"covered": {"rev-vdW-DF2": 1.63, "r²SCAN+rVV10": 1.68, "optB88-vdW": 1.64, "RPBE": 1.65, "range": "0.05 eV, 3% of their mean size (0.05 eV without RPBE)"}, "clean": {"rev-vdW-DF2": 1.46, "r²SCAN+rVV10": 1.49, "optB88-vdW": 1.48, "RPBE": 1.47}}, "top_above_the_products_eV": {"covered": {"rev-vdW-DF2": 1.01, "r²SCAN+rVV10": 1.14, "optB88-vdW": 1.01, "RPBE": 1.08, "range": "0.13 eV, 12% of their mean size (0.13 eV without RPBE)"}, "clean": {"rev-vdW-DF2": 1.16, "r²SCAN+rVV10": 1.3, "optB88-vdW": 1.16, "RPBE": 1.22}}, "reaction_energy_eV": {"covered": {"rev-vdW-DF2": 0.62, "r²SCAN+rVV10": 0.54, "optB88-vdW": 0.62, "RPBE": 0.57, "range": "0.08 eV, 14% of their mean size (0.08 eV without RPBE)", "signs": "agree"}, "clean": {"rev-vdW-DF2": 0.3, "r²SCAN+rVV10": 0.19, "optB88-vdW": 0.32, "RPBE": 0.24}}, "rise_of_the_top_from_the_clean_face_eV": {"rev-vdW-DF2": 1.03, "r²SCAN+rVV10": 1.07, "optB88-vdW": 1.0, "RPBE": 1.09, "range": "0.09 eV, 9% of their mean size (0.07 eV without RPBE)", "signs": "agree"}, "rates": {"about": "By transition-state theory, at kT/h over the highest in free energy of the top and the two sides, with no tunnelling, diffusion or count of equivalent paths. Where two fragments meet, a constant is per site, and is to be multiplied by both coverages. The adsorbate's atoms vibrate harmonically on a rigid slab, with imaginary modes and those under 50 cm⁻¹ raised to that, which understates the entropy of what is loosely bound. They leave out the layer's own vibrations and the entropy of its arrangements.", "°C": [200, 300, 400], "forward": {"rev-vdW-DF2_zero_point_change_to_the_top_eV": -0.12, "rev-vdW-DF2_prefactor_over_the_top_at_300_°C_per_s": "2.4e+13", "log10_rate_constant_per_s": {"rev-vdW-DF2": [-2.9, 0.0, 2.1], "r²SCAN+rVV10": [-3.4, -0.3, 1.8], "optB88-vdW": [-3.0, 0.0, 2.1], "RPBE": [-3.1, -0.1, 2.0], "range": [0.5, 0.3, 0.3], "range_without_RPBE": [0.5, 0.3, 0.3]}}, "backward": {"rev-vdW-DF2_zero_point_change_to_the_top_eV": -0.03, "rev-vdW-DF2_prefactor_over_the_top_at_300_°C_per_s": "5.4e+12", "log10_rate_constant_per_s": {"rev-vdW-DF2": [2.3, 4.1, 5.4], "r²SCAN+rVV10": [1.0, 3.1, 4.5], "optB88-vdW": [2.3, 4.1, 5.4], "RPBE": [1.6, 3.5, 4.9], "range": [1.3, 1.0, 0.9], "range_without_RPBE": [1.3, 1.0, 0.9]}}}, "in_rev-vdW-DF2": {"apart": {"CH2CCHC*": "C to 3 Ir; C to 1 Ir (×2); C to 2 Ir", "CH2C*": "C to 3 Ir; C to 1 Ir", "CHC*": "C to 3 Ir; C to 2 Ir"}, "along_the_path": {"before": {"eV_against_the_top_on_the_structures_mesh": -1.48, "parting_C2–C4_Å": 1.46, "bonded": "C to 3 Ir; C to 1 Ir (×2); C to 2 Ir"}, "top": {"eV_against_the_top_on_the_structures_mesh": 0.0, "parting_C2–C4_Å": 2.16, "bonded": "C to 3 Ir (×2); C to 1 Ir (×2)"}, "after": {"eV_against_the_top_on_the_structures_mesh": -0.71, "parting_C2–C4_Å": 3.14, "bonded": "C to 3 Ir (×2); C to 2 Ir; C to 1 Ir"}}, "at_the_top": {"bonds_to_the_slab_Å": {"C1–Ir(s)": [1.99, 2.08, 2.21], "C2–Ir(s)": [2.1], "C4–Ir(s)": [1.97, 2.11, 2.16], "C5–Ir(s)": [2.19]}, "own_bonds_Å": {"C1–C2": 1.34, "C2–H3": 1.08, "C4–C5": 1.42, "C5–H6": 1.09, "C5–H7": 1.09}, "bader_charge_e": -0.57, "bader_charges_e": {"C1": -0.3, "C2": -0.16, "H3": 0.15, "C4": -0.34, "C5": -0.07, "H6": 0.08, "H7": 0.06}, "work_function_eV": {"the_layer_alone": 5.92, "with_it": 5.18}, "wavenumbers_cm-1": "391i 238 271 300 351 371 400 437 475 501 582 739 881 933 976 1220 1384 1404 3005 3090 3170", "to_the_nearest_spectators_Å": ["H6–C(l) 2.83", "H7–C(l) 3.12", "C2–C(l) 3.71"], "structure_Å": "C1 0.00 0.00 1.35; C2 1.03 0.47 2.06; H3 1.57 0.33 3.00; C4 1.44 2.47 1.36; C5 2.50 3.03 2.13; H6 2.34 4.01 2.59; H7 3.19 2.36 2.66; Ir(s) 1.61 0.80 0.08; Ir(s) 0.19 -1.54 -0.03; Ir(s) -1.23 0.79 -0.01; Ir(s) 0.18 3.18 0.02; Ir(s) 2.96 3.19 0.00; C(l) 2.91 6.32 1.07; C(l) 5.80 1.69 1.09; C(l) 4.38 -0.82 1.12"}}, "run_times": ["a search for a fragment's layers with the learned potential PET-MAD (116 atoms): 1,825 s on 16 vCPUs (AMD EPYC).", "anneals by molecular dynamics, and relaxations with a learned potential, and not DFT (100 atoms): 67 s on one shared H100.", "relaxations with a learned potential, and not DFT (100 atoms): 1 s on one shared H100.", "rev-vdW-DF2 relaxation of a slab in our DFT code, 5 runs (100 atoms): 61 to 108 s each on 16 vCPUs (AMD EPYC, Intel Xeon).", "rev-vdW-DF2 single point on a slab in our DFT code, with a search for lower electronic states, 3 runs (100 to 107 atoms): 84 to 676 s each on 16 vCPUs (AMD EPYC, Intel Xeon).", "a search for a fragment's poses with the learned potential PET-MAD (103 atoms): 568 s on 16 vCPUs (Intel Xeon).", "a search for a step's saddles with the learned potential PET-MAD, 2 runs (103 to 107 atoms): 1,034 to 1,184 s each on 16 vCPUs (Intel Xeon).", "a search for a fragment's poses among spectators with the learned potential PET-MAD (107 atoms): 344 s on 16 vCPUs (Intel Xeon).", "rev-vdW-DF2 search for a saddle and its ends in our DFT code, with the learned potential PET-MAD choosing the steps (107 atoms): 1,317 s on 16 vCPUs (Intel Xeon).", "r²SCAN+rVV10 single point on a slab in our DFT code, with a search for lower electronic states, 2 runs (100 to 107 atoms): 222 to 328 s each on 16 vCPUs (AMD EPYC).", "optB88-vdW single point on a slab in our DFT code, with a search for lower electronic states, 2 runs (100 to 107 atoms): 59 to 190 s each on 16 vCPUs (AMD EPYC, Intel Xeon).", "RPBE single point on a slab in our DFT code, with a search for lower electronic states, 2 runs (100 to 107 atoms): 48 to 297 s each on 16 vCPUs (AMD EPYC, Intel Xeon).", "rev-vdW-DF2 force constants of an adsorbate by finite differences in our DFT code, 2 runs (107 atoms): 549 to 776 s each on 16 vCPUs (Intel Xeon)."]}